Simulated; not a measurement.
{"formula": "LiRhO2", "space_group": "R-3m", "property": "band gap under pressure", "method": {"name": "r²SCAN, from cells of slightly less and more volume with the shape and atoms relaxed, at 0 K", "program": "dft", "known_error": "In our tests of r²SCAN on nine mostly stiff crystals without moments, the gap's dE/d ln V was on average 1.0 eV from the measured one and its dE/dP 7 meV per GPa, though a soft crystal's error per GPa can be many times that."}, "notes": ["The remaining notes are on the crystal's structure and ground state.", "In our tests on compounds of Rh, Ir, Pd, Pt or Au with oxygen or a halogen, the gap in r²SCAN was typically 30 to 50% narrower than HSE06's, which may itself be too wide."], "structure": {"cell": {"a": 3.04, "c": 14.09}, "sites": [["Li", "3a", 0, 0, 0], ["Rh", "3b", 0, 0, 0.5], ["O", "6c", 0, 0, 0.2434]], "relaxed_in": "r²SCAN", "starting_structure": "a calculated one from the Materials Project"}, "values": {"gap_slope_with_pressure_meV_per_GPa": 13.3, "gap_slope_with_log_volume_eV": -1.71, "least_direct_gap_slope_with_log_volume_eV": -1.39, "hydrostatic_bulk_modulus_GPa": 129}, "ground_state": {"method": "r²SCAN", "program": "dft", "energy_above_hull_meV_per_atom": 0, "band_gap_eV": 1.85, "magnetic_order": "none"}, "notes_on_the_results": {"notes": ["With 2% less and more volume (steps of 0.02 in ln V), and the shape and atoms relaxed, the pressure changes by +2.70 and −2.46 GPa, which is a bulk modulus of 129 GPa. Each 1% of volume changes a by 0.22% and c by 0.56%.", "The r²SCAN gap changes by +35 meV when squeezed and by −34 meV when stretched, so dE/d ln V is −1.71 eV and dE/dP is 13.3 meV per GPa.", "The least direct gap changes by +28 meV when squeezed and by −27 meV when stretched, so its dE/d ln V is −1.39 eV and its dE/dP is 10.7 meV per GPa."]}, "run_times": {"this_property": ["r²SCAN relaxation in a fixed cell, 5 runs (4 atoms, 1,323 k-points): from 4 s to 8 s (both of those: 3 steps) on 4 vCPUs, summing to 31 s.", "r²SCAN single point with band energies, 3 runs (4 atoms, 256 k-points, bands at 73 k-points): 4 to 5 s each on 4 vCPUs (AMD EPYC), summing to 14 s.", "Together these used 3.0 vCPU-minutes."]}}